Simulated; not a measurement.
{"formula": "Ba2MnSe4", "space_group": "Pnma", "property": "magnetic ground state among collinear orders", "method": {"name": "r²SCAN+rVV10", "program": "dft", "known_error": "On metals of V to Ni other than oxides and halides in our tests, it told rightly whether a magnet has a net moment or is an antiferromagnet in 82 of 96, made strong magnets' net moments 14% too large on average, and gave moments to 13 of 22 that have no magnetic order. Its competing phases and elements may have used any of our builds. Put on one zero, their energies agreed within 0.13 meV per atom in nine of ten, but about one magnetic run in fifty ended in another state."}, "notes": ["The moments are spins alone, and a site's is that within a sphere whose radius is about 0.4 of its atom's shortest bond.", "A label such as Se2 counts that element's sites, in the structure's order.", "The polarisation is averaged over about 0.1 eV.", "Without a U, r²SCAN+rVV10 can turn an insulating sulfide or selenide with moments into a metal, as r²SCAN did GaV₄S₈ in our tests, though most such metals had no gap in HSE06 either.", "r²SCAN+rVV10 can give a metal moments that are too large, or that the real one lacks, and can choose the wrong order."], "caution": "Some of these results are doubtful; see the notes after them.", "structure": {"cell": {"a": 9.572, "b": 6.812, "c": 12.369}, "sites": [["Ba", "4c", 0.0346, 0.25, 0.1574], ["Ba", "4c", 0.3604, 0.25, 0.8888], ["Mn", "4c", 0.2662, 0.25, 0.5662], ["Se", "4c", 0.0057, 0.25, 0.8871], ["Se", "4c", 0.2017, 0.25, 0.3867], ["Se", "8d", 0.155, 0.5186, 0.6388]], "relaxed_in": "r²SCAN+rVV10", "starting_structure": "a calculated one from the Alexandria database"}, "values": {"magnetic_order": "ferromagnetic", "kind_of_order_is_decided_in_this_method": true, "net_moment_μB_per_formula_unit": 3.0, "magnetisation_T": 0.17, "site_moments_μB": {"Mn": 3.14, "Se2": -0.09, "Se3": -0.11}, "spin_polarisation_at_fermi_level_percent": 100, "whole_band_gap_of_the_insulating_spin_eV": 1.97, "list_of_orders": [{"order": "parallel spins", "energy_meV_per_magnetic_atom": 0}, {"order": "spins opposed in all of the Mn–Mn pairs at 5.86 Å, half at 6.60 Å and none at 6.81 Å", "energy_meV_per_magnetic_atom": 43}, {"order": "spins opposed in half of the Mn–Mn pairs at 5.86 Å, half at 6.60 Å and none at 6.81 Å", "energy_meV_per_magnetic_atom": 47}, {"order": "spins opposed in none of the Mn–Mn pairs at 5.86 Å, all at 6.60 Å and none at 6.81 Å", "energy_meV_per_magnetic_atom": 75}]}, "ground_state": {"method": "r²SCAN+rVV10", "program": "dft", "energy_above_hull_meV_per_atom": 84}, "notes_on_the_results": {"notes": ["By their coarse meshes of k-points, the list's energies can be several meV off.", "This is the lowest state found from ten collinear starts. The list's distances and energies, per Mn, are from rougher runs with fewer k-points, on the structure relaxed from parallel spins. With the two compared states relaxed and with the full k-points, the best other state lies 26 meV per Mn higher. The list leaves out further states, from +80 up.", "The best other state, which lay at +43 meV per Mn in the rougher runs, has relaxed into a structure that differs from the ground state's by a strain of up to 1.3% and shifts of up to 0.30 Å. A start with parallel spins that is relaxed from there reaches no clearly lower form.", "It is a half-metal, with its gap in the minority spin."]}}